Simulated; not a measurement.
{"formula": "PrZn3P3", "space_group": "P6_3/mmc", "property": "band gap", "method": {"name": "HSE06, without phonons or spin–orbit coupling", "program": "our DFT code", "known_error": "In our tests on six semiconductors with 4f electrons in the core, HSE06's gap was narrower than the measured one, mostly an edge of absorption, by 0.35 eV on average and by up to 0.6."}, "notes": ["Real 4f levels can lie within the gap, and absorb light below it.", "The remaining notes are on the crystal's structure and ground state.", "Pr is calculated as trivalent, with its 4f electrons held in the core, so their moment and levels are left out. Its PAW file is pslibrary's, regenerated with an added f projector that was set by agreement with VASP."], "values": {"band_gap_eV": 0.46, "gap_type": "indirect", "valence_top_at": "Γ", "conduction_bottom_at": "M", "least_direct_gap_eV": 1.64, "least_direct_gap_at": "Γ"}, "structure": {"cell": {"a": 4.032, "c": 20.11}, "sites": [["Pr", "2a", 0, 0, 0], ["Zn", "2c", "1/3", "2/3", 0.25], ["Zn", "4f", "1/3", "2/3", 0.6308], ["P", "2d", "1/3", "2/3", 0.75], ["P", "4f", "1/3", "2/3", 0.0895]], "relaxed_in": "r²SCAN", "starting_structure": "a measured one from the Crystallography Open Database"}, "ground_state": {"method": "r²SCAN", "program": "our DFT code", "energy_above_hull_meV_per_atom": 0, "band_gap_eV": 0.14, "magnetic_order_without_4f_moments": "none"}, "run_times": {"this_property": ["Our DFT code, HSE06 single point with band energies (14 atoms, 98 k-points, bands at 3 k-points): 2.3 min on 16 vCPUs (AMD EPYC)."]}}